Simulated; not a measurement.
{"film": "amorphous In–Ga–Zn oxide (In:Ga:Zn = 3:2:1)", "defect": "an oxygen vacancy", "method": "Plane-wave PAW DFT in VASP 6.6.1, with the potentials In_d, Ga_d_GW, Zn, O and H, at 450 eV, in a periodic amorphous cell of about 72 metal atoms, made self-consistent at the one k-point (¼, ¼, ¼). Each run begins with a rough one in PBEsol, which in a charged cell gives a BRMIX warning, as it starts from neutral atoms. Every run is a single point at a structure that r²SCAN relaxed in our DFT code, in a cell that a learned potential had quenched. A defect's structure is a minimum from a search about one site. It needn't be the lowest there, nor its charge the stable one. The cell has one defect for about 100 O, and a uniform background cancels any charge. Its O are matched to the perfect film's by the least movement, which also names any vacant site, and a distance from the defect is from the nearest of that site and its H. r²SCAN and LAK are meta-GGAs, and HSE06 is a screened hybrid. A shift is a core electron's binding energy, as XPS sees it, less its element's mean in the perfect cell. An initial-state shift has no hole, and is that of the depth of r²SCAN's 1s level, for the metals too. A shift with the hole comes from the cost in total energy of taking an electron from one atom's O 1s, In 3d, Ga 2p or Zn 2p shell and out of the cell, while the valence electrons relax, without spin, and the atoms and the other core electrons are held. That cost less the 1s level's depth is set against its mean over eight O, or two atoms of that metal, drawn at random from the perfect cell, and the difference is added to the initial-state shift. A defect's cell is aligned with the perfect one on the levels of the half of the atoms that lie furthest from the defect. The atoms described are any hydroxyl's O, the nearest metal to any H on metal and, where electrons are trapped, the nearby metal or pair of metals whose spheres gain most s electrons in r²SCAN. Beside an H, those must also match the metals that hold the electrons in our DFT code. If that leaves no O or no metal, the most changed one is added, which is that within 4 Å whose 1s level the defect moves most, up or down. In, Ga and Zn count as bonded to O within 2.65, 2.35 and 2.5 Å, and to H within 2.45, 2.2 and 2.25, and H to O within 1.3.", "film's_making": "The film is modelled by 8 cubic, periodic and stoichiometric cells of 174 atoms, with no surface and no hydrogen of their own. A learned potential cooled each from a melt, at 10 K/ps from 1,900 to 700 K, at no pressure. r²SCAN relaxed the cells to zero pressure, though a cube keeps a shear stress of about 1 GPa, and aged them: it put a vacancy (neutral, and +2) or a proton at each O, or a hydride beside each metal atom, relaxed, undid that and relaxed again, and kept any form that was over 0.04 eV lower with no O–O or metal–metal bond. A wider search can still find lower ones. A sputtered or ALD film isn't made so, and its structure may differ.", "known_errors": "An initial-state shift can have the wrong sign beside a defect: in our first 450 or so defects, r²SCAN's hole added 0.4 to 1.0 eV at a hydroxyl, and took 0.3 to 1.0 eV from a metal with trapped electrons, 0.2 ± 0.1 from a hydride's metal and 0.1 ± 0.2 from an O beside a vacancy. Beside a charged defect that was alone, with no free carriers, the shifts would be roughly 0.2 eV higher for each positive charge and lower for each negative one, which can be 100% of them, and that isn't added. The few drawn atoms leave the zero of the shifts with a hole unsure by about 0.04 eV, or 8% of a shift of 0.5 eV. In five defects' cells, a cutoff of 600 eV or four k-points moved r²SCAN's shifts by at most 0.01 eV, or 2% of their mean size. Between gases, such shifts were within about 5% of those of PySCF with all electrons, though each metal had only two or three gases. No larger cell was tried, and no second code has repeated a film.", "lab_check": "Against hydroxyls' measured O 1s shifts in eight crystalline hydroxides and oxyhydroxides, r²SCAN's were 14% (0.16 eV) off on average, mostly too small, which passes our bar of 25%. LAK's and HSE06's were 12% off. In amorphous InGaZnO₄, ZnGa₂O₄ and ZnAl₂O₄, seven separations of O 1s from a metal's line, less the same in that metal's own oxide, were 92% (0.23 eV) off in r²SCAN, which misses that bar, though the sources themselves scatter by 0.1 to 0.3 eV. The shifts of metal–metal bonds in GaSe and InSe had the right sign and were 33% too small, but are too few for a test. No shift at a vacancy or a hydride was checked.", "series": "XPS shifts: oxygen vacancies in amorphous In–Ga–Zn oxide (In:Ga:Zn = 3:2:1)", "cell": {"name": "cell 1, site 94", "atoms_with_no_defect": "In36 Ga24 Zn12 O102", "side_Å": 13.07, "film's_density_g/cm³": 6.15}, "charge": "0", "metals_about_the_vacant_site_in_the_perfect_film": "In2Ga", "atoms_within_4_Å_of_the_defect_or_described_below,_by_their_numbers_in_this_cell,_xyz_in_Å": "the vacant site: 0.00 0.00 0.00; In 5: -0.36 -1.60 0.20; In 18: 1.57 0.87 0.02; Ga 44: -1.33 1.80 -0.75; O 139: -1.17 0.56 -2.12; O 143: 0.20 2.56 -0.11; O 84: -2.49 0.92 0.41; O 121: 2.05 0.27 -2.00; O 90: 1.47 1.50 2.13; O 116: 0.46 -2.48 -1.64; In 22: 0.52 -0.78 -2.90; O 87: -0.90 -0.74 2.91; O 108: -2.33 -1.94 -0.97; O 149: 3.32 -0.42 0.46; Ga 59: -2.76 -0.42 -1.93; O 95: -0.91 -3.14 1.47; O 140: 1.76 -3.12 0.91; In 23: -2.85 -0.09 2.37; Ga 53: 2.85 -1.79 1.59; Zn 71: 0.57 3.26 1.78; In 16: 0.76 0.03 3.80", "about_this_form": ["In r²SCAN this form's highest filled level lies 0.3 to 0.7 eV under the conduction edge. "], "atoms": [{"line": "O 1s of atom 143", "is": "the most changed O within 4 Å", "neighbours_(and_how_many_O_each_metal_has)": "Ga at 1.82 Å (4 O), Zn at 2.05 Å (4 O), Zn at 2.12 Å (5 O), In at 2.18 Å (5 O)", "from_the_defect_Å": 2.57, "in_the_perfect_film": "Ga at 1.87 Å (5 O), Zn at 2.02 Å (4 O), Zn at 2.03 Å (5 O), In at 2.20 Å (6 O)", "moved_from_there_Å": 0.12, "initial-state_shift_in_r²SCAN_eV": 0.33, "of_which_the_change_from_the_perfect_film_eV": 0.41, "shift_with_the_hole_eV": {"r²SCAN": 0.26, "LAK": 0.24, "HSE06": 0.23}}, {"line": "In 3d of atom 5", "is": "a metal with a share of the trapped electrons", "neighbours": "O at 2.08, 2.20 and 2.32 Å; nearest metal In at 3.14 Å", "from_the_defect_Å": 1.65, "in_the_perfect_film": "O at 2.00, 2.02, 2.09, 2.18 and 2.51 Å; nearest metal In at 3.34 Å", "moved_from_there_Å": 0.39, "s_electrons_gained_in_r²SCAN": 0.16, "initial-state_shift_in_r²SCAN_eV": 0.1, "of_which_the_change_from_the_perfect_film_eV": 0.17, "shift_with_the_hole_eV": {"r²SCAN": -0.63, "LAK": -0.6, "HSE06": -0.73}}, {"line": "In 3d of atom 18", "is": "a metal with a share of the trapped electrons", "neighbours": "O at 2.16, 2.18, 2.20, 2.22 and 2.33 Å; nearest metal Zn at 3.13 Å", "from_the_defect_Å": 1.8, "in_the_perfect_film": "O at 2.09, 2.17, 2.18, 2.20, 2.20 and 2.21 Å; nearest metal Ga at 2.99 Å", "moved_from_there_Å": 0.31, "s_electrons_gained_in_r²SCAN": 0.05, "initial-state_shift_in_r²SCAN_eV": 0.16, "of_which_the_change_from_the_perfect_film_eV": 0.56, "shift_with_the_hole_eV": {"r²SCAN": -0.32, "LAK": -0.33, "HSE06": -0.4}}], "other_atoms_within_4_Å": {"columns": "the atom (and its neighbours), its distance from the defect in Å, its initial-state shift in r²SCAN, and the change in that from the perfect film, in eV", "rows": ["Ga 44 (4 O, was 5 O) 2.35 0.23 0.38", "O 139 (In2Ga2) 2.48 0.57 0.14", "O 84 (InGa2) 2.69 0.36 0.22", "O 121 (In3) 2.87 -0.38 0.14", "O 90 (In3Zn) 2.99 0.03 0.11", "O 116 (In3) 3.01 -0.21 -0.19", "In 22 (5 O) 3.05 0.24 -0.02", "O 87 (In3) 3.14 -0.06 0.10", "O 108 (In2GaZn) 3.18 0.15 -0.23", "O 149 (In2Ga) 3.38 0.12 0.01", "Ga 59 (4 O) 3.39 0.12 -0.03", "O 95 (In3Ga) 3.59 -0.59 -0.29", "O 140 (InGa2, was In2Ga2) 3.69 0.50 -0.21", "In 23 (5 O) 3.71 0.31 0.14", "Ga 53 (4 O) 3.72 0.01 -0.05", "Zn 71 (4 O) 3.76 0.14 0.09", "In 16 (5 O) 3.87 0.23 0.00"]}, "initial-state_shifts_in_r²SCAN_of_the_cell's_101_O": {"mean_change_from_the_perfect_film_of_the_11_within_4_Å_eV": 0.02, "greatest_eV": {"here": 1.11, "at_the_same_sites_in_the_perfect_film": 1.12}, "number_over_+0.8_eV": {"here": 2, "at_the_same_sites_in_the_perfect_film": 1}}, "mean_seconds_for_one_hole_on_16_vCPUs,_with_the_last_two_starting_from_r²SCAN's_orbitals": {"the start in PBEsol": 231, "r²SCAN": 437, "LAK": 555, "HSE06": 2827}, "run_times": ["r²SCAN ground state, with core levels and field gradients, in VASP, 2 runs (173 to 174 atoms): 734 to 1,132 s each on 16 vCPUs (AMD EPYC, Intel Xeon).", "single points with a core hole in r²SCAN, then LAK, then HSE06, in VASP, 3 runs (173 atoms): 3,693 to 4,291 s each on 16 vCPUs (AMD EPYC, Intel Xeon).", "LAK ground state, with core levels and field gradients, in VASP (173 atoms): 597 s on 16 vCPUs (Intel Xeon).", "HSE06 ground state, with core levels and field gradients, in VASP (173 atoms): 3,919 s on 16 vCPUs (AMD EPYC)."]}